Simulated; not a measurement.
{"formula": "Na5Pr4Si4O16F", "space_group": "I-4", "property": "point defect", "of": {"defect": "Na vacancy", "site": ["Na", "2a", 0, 0, 0]}, "method": {"name": "r²SCAN supercell at one k-point, searched from several starting structures in PBEsol, corrected for its size, and set against HSE06's band edges", "program": "VASP 6.6.1, with our DFT code for the band edges and the permittivity, and pydefect 0.10.1 for the correction", "known_error": "This sort of defect wasn't checked systematically, but donors' levels deeper than 0.1 eV were 0.4 eV from measured ones on average, and anion vacancies' 0.6 eV, and localised holes were up to 0.8 eV too deep; formation energies were 0.5 eV off for Schottky and Frenkel pairs, nearly all in halides, and a like calculation of neutral oxygen vacancies was 0.8 eV off."}, "notes": ["Aligned by the mean electrostatic potential, HSE06's valence-band top lies 0.78 eV below r²SCAN's, and its conduction-band bottom 0.15 eV above r²SCAN's, whose gap is 5.30 eV with the supercell's settings. The 4f electrons of Pr are held in the core, so any band edge, level or trapping that they would bring is left out. Unless it is said below, a deep level stays put while those edges move, so its depth changes by that edge's shift.", "The competing phases have Pr only as trivalent, so a real phase with another valence could raise the defect's least cost.", "A real Pr ion may take a hole itself, and turn tetravalent, so a state or level that has holes on other atoms may not be real.", "The remaining notes are on the crystal's structure and ground state.", "Pr is calculated as trivalent, with its 4f electrons held in the core, so their moment and levels are left out. Its PAW file is pslibrary's, regenerated with an added f projector that was set by agreement with VASP.", "Pr's filled 4f level can really lie above the anions' bands, and narrow the gap greatly.", "The gap in r²SCAN is usually too narrow, unless a real 4f level lies inside it."], "caution": "Some of these results are doubtful; see the notes after them.", "values": {"host_band_gap_eV": 6.24, "stable_charges": [0, -1], "further_charges_may_be_stable": true, "transition_levels": [{"charges": "0/-1", "above_valence_band_eV": 1.29, "below_conduction_band_eV": 4.95, "kind": "hole localised at the defect"}], "formation_energy_with_fermi_level_at_valence_band_top_eV": {"0": 1.81, "-1": 3.1}, "formation_energy_with_fermi_level_in_mid_gap_eV": -0.02, "growth_for_these_energies": {"favours_the_defect": "most", "chemical_potentials_from_elements_at_0_K_eV": {"Na": -2.44}, "in_equilibrium_with": ["O₂ gas at 1000 K and 1 bar", "solid NaF from the Materials Project", "solid Na₂SiO₃ from the Materials Project", "solid NaPr₉Si₆O₂₆ (structure by analogy)"]}, "opposite_growth": {"chemical_potentials_from_elements_at_0_K_eV": {"Na": 0.0}, "in_equilibrium_with": ["elemental Na"], "adds_to_formation_energy_eV": 2.44}, "unpaired_electrons": {"0": 1, "-1": 0}, "capture_of_a_carrier": {"charge_before": 0, "captures": "electron", "zero_phonon_line_eV": 4.95, "relaxation_energy_eV": 1.36, "mean_phonon_energy_meV": 62, "huang_rhys_factor": 21.8, "classical_barrier_to_nonradiative_capture_eV": 2.38, "emission_peak_if_radiative_eV": 3.6, "emission_width_at_300_K_eV": 0.75}}, "structure": {"cell": {"a": 12.019, "c": 5.495}, "sites": [["Na", "2a", 0, 0, 0], ["Na", "8g", 0.0885, 0.3947, 0.4839], ["Pr", "8g", 0.1177, 0.8155, 0.48], ["Si", "8g", 0.1008, 0.2478, 0.991], ["O", "8g", 0.0371, 0.2183, 0.7378], ["O", "8g", 0.0452, 0.1832, 0.22], ["O", "8g", 0.1052, 0.3825, 0.0333], ["O", "8g", 0.2018, 0.7715, 0.0493], ["F", "2b", 0, 0, 0.5]], "relaxed_in": "r²SCAN", "starting_structure": "a calculated one from the Materials Project"}, "ground_state": {"method": "r²SCAN", "program": "our DFT code", "energy_above_hull_meV_per_atom": 0, "magnetic_order_without_4f_moments": "none"}, "notes_on_the_results": {"notes": ["Charges from +1 to −1 were calculated, in a supercell of 90 atoms whose images lie 11.8 Å apart. There, at one mean-value k-point, away from Γ, VASP relaxed eight defect structures with PBEsol, and then, with r²SCAN, the best at each charge that the defect held. A relaxation stops, often at its first step in the second functional, once it is predicted to gain under 4 meV more in the first or 8 meV in the second, and that gain is counted. One that runs out of steps may have up to 50 meV left. The size correction (after Kumagai and Oba) uses a static permittivity of 10.5 to 16.8 by axis. Of two sites it is on the one that is lowest at a charge of −1, by 0.11 eV in PBEsol. Its other charges were started only there, and on another site its levels may differ.", "At the level (0/−1) the hole is localised on a pair of O that were 2.64 Å apart. Its energy is taken from the orbital that it empties, in the distorted cell with that orbital filled, since r²SCAN would spread it out, and moves with the valence-band top from r²SCAN to HSE06. It isn't known whether the defect can turn positive, since no starting structure put a second hole into the first one's distortion.", "At a charge of −1, its 8 nearest O (at first 2.57 to 3.03 Å away) move about 0.15 Å outwards, and its 2 nearest F (at first 2.75 Å away) move by under 0.05 Å on average. At a charge of 0 the defect has the localised hole. It is shared by two O, which close from 2.64 to 2.40 Å and hold 56% and 34% of its orbital.", "At a charge of 0 the defect can capture an electron from the conduction-band bottom, which frees 4.95 eV. The atoms then move, by 3.4 amu^½ Å in mass-weighted distance, and give 1.36 eV to phonons, so the emission peaks at 3.60 eV. Of that relaxation, 0.42 eV is the correction for the cell's size, mostly for the ions' polarisation beyond it. The motion and its forces are only those within the cell. By the forces that set off that motion, the phonons' mean energy is 62 meV, and so the Huang–Rhys factor is 22. That makes the band 0.68 eV wide at half its height in the cold, and 0.75 eV at 300 K. The two states' parabolas cross 2.4 eV up, which is the classical barrier to capture without light. Any error in HSE06's gap passes into these energies. Stiff modes rule the phonons' mean energy, so the Huang–Rhys factor is a lower bound. In our tests in GaN, this method's emission peaks were 0.15 to 0.9 eV too low.", "By this method a hole also traps itself in the perfect crystal, by 1.01 eV, so no more than the rest of its depth binds it to the defect.", "With the Fermi level at the valence-band top, the formation energy is 3.47 eV at a charge of +1. By these runs that charge is never stable, and in a larger cell the defect may not keep it.", "F₂ and O₂ are taken as no richer than at 1000 K and 1 bar, and all else is at 0 K. With the Fermi level less than 3.14 eV below the conduction-band bottom its energy is below zero, so it would form until it had pushed the Fermi level back.", "HSE06 often makes so wide a gap too narrow, by a few tenths of an eV or, in the widest, by over 2 eV, so levels may lie further from one edge or both than is given, and one just inside the true gap may be missed. The edges' error also passes into the formation energies of charged states, and of those with a shallow or localised carrier."]}, "run_times": {"this_property": ["Our DFT code, r²SCAN single point (30 atoms, 24 k-points): 25 s on 4 vCPUs (Intel Xeon).", "Our DFT code, HSE06 single point with band energies (30 atoms, 24 k-points, bands at 1 k-point): 79 s on 16 vCPUs (AMD EPYC).", "Our DFT code, r²SCAN single point with band energies (30 atoms, 81 k-points, bands at 4 k-points): 14 s on 16 vCPUs (Intel Xeon).", "Our DFT code, r²SCAN DFPT Γ-point phonons, permittivity and Born charges with their ground state (30 atoms, 24 k-points): 25 min on 16 vCPUs (Intel Xeon).", "pydefect, finite-size charge corrections, 13 runs: 1 to 3 s each on 4 vCPUs (AMD EPYC), summing to 28 s.", "Its runs, timed or not, include those on the perfect crystal, and any on an element, but not those behind its hull of competing phases."]}}